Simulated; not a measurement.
{"formula": "MoNi12Sb3", "space_group": "P4/mmm", "property": "magnetocrystalline anisotropy and orbital moments", "method": {"name": "r²SCAN with spin–orbit coupling, in the projected form, by second variation, summed by tetrahedra, without the spins' canting", "program": "dft", "known_error": "On 20 ferromagnetic metals in our tests, given their measured structures and orders, it had the measured easy direction for 16 and the anisotropy constant within a factor of two for 10, but another order can reverse its sign. r²SCAN has no unique form for spins that can tilt. On 60 random magnets with small cells, in the DFT code but with smearing, older PAW data and coarser k-meshes, the spin–orbit part in its multicollinear form, which we trust less, differed from the projected form's by a median of 21%, and had the other sign for 6."}, "notes": ["The anisotropy is for 0 K, and includes the dipolar energy. We haven't tested the orbital moments against measurements.", "An element's sites are numbered as they come in the structure."], "caution": "Some of these results are doubtful; see the notes after them.", "values": {"anisotropy_constant_MJ_per_m3": 0.054, "anisotropy_energy_meV_per_magnetic_atom": 0.0095, "easy_axis": "c", "direction_is_clear_of_the_k_point_error": false, "spin_magnetisation_T": 0.16, "orbital_moments_μB": {"spins along c": {"Mo": -0.011, "Ni1": 0.0, "Ni2": 0.006, "Ni3": 0.012, "Ni4": 0.005, "Ni5": 0.027, "Sb2": -0.002}, "spins along a": {"Mo": -0.007, "Ni1": -0.003, "Ni2": 0.018, "Ni3": 0.023, "Ni4": 0.008, "Ni5": 0.019, "Sb2": 0.0}}}, "structure": {"cell": {"a": 3.668, "c": 14.714}, "sites": [["Mo", "1a", 0, 0, 0], ["Ni", "1c", 0.5, 0.5, 0], ["Ni", "1d", 0.5, 0.5, 0.5], ["Ni", "2h", 0.5, 0.5, 0.2463], ["Ni", "4i", 0, 0.5, 0.1171], ["Ni", "4i", 0, 0.5, 0.3735], ["Sb", "1b", 0, 0, 0.5], ["Sb", "2g", 0, 0, 0.2474]], "relaxed_in": "r²SCAN", "starting_structure": "a calculated one from the Alexandria database"}, "ground_state": {"method": "r²SCAN", "program": "dft", "energy_above_hull_meV_per_atom": 62, "magnetic_order": "ferromagnetic"}, "notes_on_the_results": {"notes": ["Spin–orbit coupling is added to the collinear state by second variation. In r²SCAN the spin moments within atomic spheres are Mo 0.41, Ni1 0.05, Ni2 0.18, Ni3 0.24, Ni4 0.14, Ni5 0.25 μB. The magnetic atoms are taken to be those of Mo, Ni3 and Ni5.", "The easy axis comes out as c. Spins at right angles to it, along a, cost 0.0095 meV per magnetic atom more, so K = 0.054 MJ/m³, to within about 0.055 from the k-points and how they are summed. K is too near its error, so which direction is easier isn't settled.", "In meV per magnetic atom, the energy along a less that along c is made of −0.0059 from spin–orbit coupling in second variation with smearing, +0.0155 from removing the smearing and −0.0001 from the dipolar fields between the atoms (without a sample's shape). Half the change in each element's spin–orbit energy is Mo +0.0101, Ni −0.0388, Sb +0.0213. That splits what two elements cause together equally between them, and would add up to the first part if second order were exact. The shares leave out what removing the smearing adds, so they are at best a rough guide to which element causes the anisotropy.", "Orbital moments are means over a site's atoms, projected on orthogonalised (Löwdin) atomic orbitals, in second variation, and positive where parallel to the atom's spin.", "The anisotropy field 2|K|/M would be 0.85 T and the hardness 1.64, but no field, magnetic hardness or energy product is given as a value, since K's sign isn't settled.", "The elements' parts nearly cancel, so second variation may be far off a self-consistent result.", "The dipolar part is summed over the spin density of the run without spin–orbit coupling. It leaves out each atom's field on itself, taking an atom to be all the points that lie nearest to it.", "In its projected form, r²SCAN sees the spin density only along the direction that is being tested, so a tilt of the spins away from that direction has no exchange field. Symmetry lets the spins cant when they lie along some of these directions. The projected form leaves out the energy of that canting, which can exceed the whole anisotropy, and reverse its sign.", "The finest k-mesh has 1,600 points. The directions' energies are summed on it by tetrahedra, which have no smearing but converge more slowly with the k-mesh. The density, the spin and orbital moments and the elements' shares have a Gaussian smearing of 0.1 eV. The PAW data and the cutoff, of 528 eV, are the defaults of the DFT code.", "The remaining notes are on the crystal's structure and ground state.", "DFT often gives a metal weak moments that the real one lacks, so this one's may not be real."]}, "run_times": {"this_property": ["r²SCAN single point (16 atoms, 200 k-points, spin-polarised): 95 s on 8 vCPUs (Intel Xeon).", "NumPy and SciPy, dipolar sum over the spin density: 15 s on 8 vCPUs (Intel Xeon).", "r²SCAN single point with force-theorem magnetic anisotropy, continued from the converged state (16 atoms, 200 k-points, 1,600-point k-mesh for the non-self-consistent bands, spin-polarised): 14 min on 8 vCPUs (Intel Xeon).", "Together these used 2.1 vCPU-hours."]}}